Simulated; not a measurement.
{"formula": "Ni8SiAs2", "space_group": "C2/m", "property": "electric field gradients and quadrupole couplings", "method": {"name": "r²SCAN", "program": "our DFT code", "known_error": "In our tests on 74 crystals, 83 quadrupole couplings of various elements lay typically 10% from the measured ones, and within 25% four times in five, though small ones can be far off."}, "notes": ["The gradients are for atoms at rest. Vzz is the tensor's principal value of largest size. A coupling is the size of eQVzz/h, for the isotope's tabulated quadrupole moment Q (Stone, IAEA, INDC(NDS)-0833, 2021). A site's number counts its element's sites in the structure's order.", "The gradient at Ni1, Ni2, Ni3 and Ni4 is less sure than the known error says. In our repeats of gradients over 0.3 × 10²¹ V/m² that passed our other checks, our DFT code's and VASP's sizes differed by over a quarter at 17 of 48 sites of Ni and 12 of 44 of Ir, against 4% of all others."], "caution": "Some of these results are doubtful; see the notes after them.", "values": {"sites": {"Ni1": {"Vzz_1e21_V_per_m2": -2.57, "asymmetry": 0.05, "isotope": "61Ni", "quadrupole_coupling_size_MHz": 10.1, "highest_NQR_line_MHz": 5.04}, "Ni2": {"Vzz_1e21_V_per_m2": 1.6, "asymmetry": 0.18, "isotope": "61Ni", "quadrupole_coupling_size_MHz": 6.28, "highest_NQR_line_MHz": 3.16}, "Ni3": {"Vzz_1e21_V_per_m2": 1.15, "asymmetry": 0.64, "isotope": "61Ni", "quadrupole_coupling_size_MHz": 4.49, "highest_NQR_line_MHz": 2.39}, "Ni4": {"Vzz_1e21_V_per_m2": 2.75, "asymmetry": 0.62, "isotope": "61Ni", "quadrupole_coupling_size_MHz": 10.8, "highest_NQR_line_MHz": 5.73}, "Si": {"Vzz_1e21_V_per_m2": 2.86, "asymmetry": 0.84}, "As": {"Vzz_1e21_V_per_m2": 3.22, "asymmetry": 0.45, "Vzz_axis": "at 60° to its shortest bond (to Ni)", "isotope": "75As", "quadrupole_coupling_size_MHz": 24.2, "highest_NQR_line_MHz": 12.5}}}, "structure": {"cell": {"a": 12.734, "b": 3.75, "c": 5.793, "beta": 114.87}, "sites": [["Ni", "4i", 0.0878, 0, 0.4426], ["Ni", "4i", 0.1695, 0, 0.9353], ["Ni", "4i", 0.3184, 0, 0.73], ["Ni", "4i", 0.4709, 0, 0.1951], ["Si", "2a", 0, 0, 0], ["As", "4i", 0.3222, 0, 0.3285]], "relaxed_in": "r²SCAN", "starting_structure": "a calculated one from the Alexandria database"}, "ground_state": {"method": "r²SCAN", "program": "our DFT code", "energy_above_hull_meV_per_atom": 36, "magnetic_order": "none"}, "notes_on_the_results": {"notes": ["By Löwdin's projections, As's p orbital along the axis of Vzz holds 1.27 electrons, and the two across it 1.31 each on average. These counts move charge from anions to cations, so they compare only between sites with like neighbours, and to about 0.03 electron. In our tests an imbalance of under 0.2 electron followed the gradient poorly.", "At Ni1, Ni2, Ni3, Ni4 and Si, a coarser mesh of k-points may change the gradient by up to a quarter, or by 0.04 × 10²¹ V/m² where it is small.", "Where the asymmetry is near 1, Vzz's sign and axis say little."]}, "run_times": {"this_property": ["Our DFT code, r²SCAN single point with electric field gradients, 2 runs (11 atoms): 22 s (648 k-points) and 47 s (1,536 k-points) on 16 vCPUs (AMD EPYC).", "Our DFT code, r²SCAN single point (11 atoms, 648 k-points): 26 s on 16 vCPUs (AMD EPYC).", "Together these used 25 vCPU-minutes."]}}